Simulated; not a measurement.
{"formula": "LiCrSnS4", "space_group": "Imma", "property": "lattice thermal conductivity", "of": {"temperature_K": 300}, "method": {"name": "the phonons' Boltzmann equation with three-phonon, four-phonon and isotope scattering but none by spins, and wave-like tunnelling between branches, on forces from r²SCAN", "program": "The DFT code, phono3py 4.13 and FourPhonon 1.3, with our own scripts for the force constants", "known_error": "In our test of r²SCAN near 300 K on 44 crystals that are bonded in three dimensions, it lay typically 13% above single crystals' measured values and 50% above polycrystals', and one in ten was off by a factor of 2. None of those was a metal or a magnet, or held hydrogen."}, "notes": ["The conductivity is a mean over directions, for the perfect lattice as it is at 0 K, whether or not that survives to this temperature.", "The force constants were fitted to the forces in 50 randomly displaced supercells, with Born charges found by perturbation theory with PBEsol+U, on the crystal as relaxed in that, with a U of 2.8 eV on Cr.", "The forces are those of the antiferromagnetic state that was calculated, at 0 K. Heat that the spins carry is left out, and so is their scattering of phonons. That scattering would lower the lattice's part, above all where the spins are disordered. In our test at 300 K, MnF₂, MnO and MnTe, and NiO and Fe₂O₃ with a U, came out at 0.7 to 1.4 times their measured conductivities, but Cr₂O₃ at 3.4 times.", "The strongest bonds set the cubic forces' share, which says little of a loosely held atom.", "The carriers' medians are weighted by the heat that each mode carries, and that of the free path needn't be the product of the other two. These medians follow whichever modes still carry the heat, so more scattering can raise them.", "Branches are counted from the lowest at each wavevector.", "The phonons' mesh has 630 wavevectors, and a listed mode's share of the heat is that of all its equivalent wavevectors together. The modes nearest Γ also stand for the longer waves that the mesh misses, so their shares, and those of the lowest frequencies, depend on the mesh.", "Tunnelling between branches is in the conductivity, and is left out of the shares of the heat and of the medians.", "The crystal is taken as perfectly ordered, and any mixing of its elements on one kind of site, as in a solid solution, would usually lower the conductivity, and greatly if their masses differ widely.", "An element's sites are numbered in the order in which the structure lists them.", "The heat capacity and the diffusivity too are the vibrations' alone.", "Wavevectors q are in the reciprocal axes of the conventional cell.", "The values leave out spin–orbit coupling.", "The remaining notes are on the crystal's structure and ground state.", "r²SCAN can choose the wrong magnetic order, or give one to a crystal that really has none."], "caution": "The crystal's structure or ground state is in some doubt; see the notes after the results.", "values": {"conductivity_W_per_m_K": 10, "conductivity_by_axis_W_per_m_K": {"a": 11, "b": 10, "c": 9.8}, "isotopically_pure_conductivity_W_per_m_K": 11, "conductivity_in_100_nm_grains_W_per_m_K": 5.0, "conductivity_by_axis_within_one_100_nm_grain_W_per_m_K": {"a": 5.5, "b": 5.2, "c": 4.3}, "frequency_below_which_heat_is_carried_in_100_nm_grains_cm-1": {"50%": 70, "90%": 230}, "percent_of_heat_by_the_lowest_three_branches_in_100_nm_grains": 58, "lattice_thermal_diffusivity_mm2_per_s": 5.6, "isochoric_heat_capacity_MJ_per_m3_K": 1.84, "heat_carriers": {"median_free_path_nm": 120, "median_speed_km_per_s": 2.8, "median_lifetime_ps": 39, "percent_of_heat_capacity_that_carries_half_the_heat": 0.71}, "frequency_below_which_heat_is_carried_cm-1": {"50%": 51, "90%": 146}, "percent_of_heat_by_frequency_cm-1": {"0 to 50": 48, "50 to 75": 26, "75 to 100": 8, "100 to 125": 5, "125 to 150": 2, "150 to 175": 1, "175 to 200": 2, "200 to 225": 1, "225 to 250": 1, "over 250": 4}, "percent_of_heat_by_branch": {"1": 21, "2": 33, "3": 23, "4": 4, "5": 3, "6": 3, "7 to 42": 13}, "modes_that_carry_the_most_heat": [{"branch": 3, "at": "q = (1/9, 0, 1/5)", "equivalent_wavevectors": 4, "frequency_cm-1": 45, "speed_km_per_s": 5.2, "lifetime_ps": 72, "percent_of_heat": 2.9}, {"branch": 3, "at": "q = (1/9, 0, 0)", "equivalent_wavevectors": 2, "frequency_cm-1": 28, "speed_km_per_s": 5.2, "lifetime_ps": 140, "percent_of_heat": 2.7}, {"branch": 2, "at": "q = (1/9, 1/7, 1/5)", "equivalent_wavevectors": 8, "frequency_cm-1": 34, "speed_km_per_s": 3.3, "lifetime_ps": 84, "percent_of_heat": 2.4}, {"branch": 3, "at": "q = (1/9, 1/7, 1/5)", "equivalent_wavevectors": 8, "frequency_cm-1": 55, "speed_km_per_s": 4.5, "lifetime_ps": 43, "percent_of_heat": 2.3}, {"branch": 3, "at": "q = (0, 0, 1/5)", "equivalent_wavevectors": 2, "frequency_cm-1": 33, "speed_km_per_s": 5.0, "lifetime_ps": 93, "percent_of_heat": 2.2}, {"branch": 3, "at": "q = (0, 1/7, 0)", "equivalent_wavevectors": 2, "frequency_cm-1": 35, "speed_km_per_s": 5.4, "lifetime_ps": 79, "percent_of_heat": 2.2}, {"branch": 3, "at": "q = (0, 1/7, 1/5)", "equivalent_wavevectors": 4, "frequency_cm-1": 51, "speed_km_per_s": 5.2, "lifetime_ps": 51, "percent_of_heat": 2.1}, {"branch": 1, "at": "q = (1/9, 1/7, 0)", "equivalent_wavevectors": 4, "frequency_cm-1": 27, "speed_km_per_s": 3.3, "lifetime_ps": 130, "percent_of_heat": 2.1}], "heat_capacity_weighted_anharmonic_linewidth_percent_of_frequency": 0.82, "cubic_forces_at_classical_thermal_displacements_percent_of_harmonic": 17, "four_phonon_percent_of_heat_carrying_phonons_scattering": 5, "tunnelling_percent_of_conductivity": 2}, "structure": {"cell": {"a": 7.212, "b": 7.449, "c": 10.303}, "sites": [["Li", "4e", 0, 0.25, 0.6358], ["Cr", "4c", 0.25, 0.25, 0.25], ["Sn", "4a", 0, 0, 0], ["S", "8h", 0, 0.0297, 0.2458], ["S", "8i", 0.2453, 0.25, 0.0141]], "relaxed_in": "r²SCAN", "starting_structure": "a calculated one, made by putting other elements into a structure from the Materials Project or the Crystallography Open Database and relaxing it with the learned potential PET-OMat"}, "ground_state": {"method": "r²SCAN", "program": "dft", "energy_above_hull_meV_per_atom": 0, "magnetic_order": "antiferromagnetic"}, "notes_on_the_results": {"notes": ["The conductivity would be 5% higher without four-phonon scattering, and unchanged in the relaxation-time approximation.", "Our own correction for the longest sound waves, which phono3py's mesh samples poorly, gives 14% of the conductivity.", "The grains' walls are taken to scatter every phonon. The conductivity in grains includes 0.19 W/(m K) of tunnelling, which was calculated again with the walls' scattering added to the modes' widths. The values by axis within one grain include tunnelling.", "By the fitted force constants, the lowest optical mode at Γ is 75 cm⁻¹, moving the atoms mostly along a, with 81% of its kinetic energy on Sn and 16% on S (13% on S2); and the lowest mode of the waves that double the cell, at q = (0, 1/2, 1/2), is 51 cm⁻¹, moving the atoms mostly along a, with 48% of its kinetic energy on Sn, 36% on S (18% on S2 and 17% on S1) and 16% on Cr. A mode can be low because its atoms are heavy, so these shares needn't show which atom is held most loosely.", "A separate calculation of its harmonic spectrum, by frozen waves, found no imaginary mode at its own wavevectors.", "The remaining notes are on the crystal's structure and ground state.", "Without a U, the gap in r²SCAN of a compound with moments on an open d shell can be several times too narrow."]}, "run_times": {"this_property": ["Drawing of randomly displaced supercells: 2 s on 4 vCPUs (AMD EPYC).", "r²SCAN single point, 54 runs (spin-polarised): from 17 s (84 atoms, 4 k-points) to 3.5 min (140 atoms, 9 k-points) on 16 vCPUs, summing to 74 min.", "PBEsol+U single point (28 atoms, 24 k-points, spin-polarised): 40 s on 4 vCPUs (Intel Xeon).", "PBEsol+U single point, 2 runs (28 atoms, spin-polarised): 41 s (72 k-points) and 42 s (96 k-points) on 16 vCPUs (Intel Xeon).", "PBEsol+U relaxation (28 atoms, 36 k-points, spin-polarised, 5 steps): 30 s on 16 vCPUs (Intel Xeon).", "PBEsol+U single point with band energies, 2 runs (28 atoms, 72 k-points, spin-polarised): 48 s (bands at 27 k-points) and 49 s (bands at 70 k-points) on 16 vCPUs (Intel Xeon).", "PBEsol+U DFPT permittivity and Born charges with their ground state (28 atoms, 54 k-points, further k-points of its own for the field's response, spin-polarised): 4.1 min on 16 vCPUs (Intel Xeon).", "phono3py and FourPhonon, phonon Boltzmann transport with three-phonon scattering and randomly sampled four-phonon processes, after a fit of force constants to given forces (14 atoms, 630 three-phonon q-points): 5.2 min on 16 vCPUs (AMD EPYC).", "Together these used 23 vCPU-hours."]}}